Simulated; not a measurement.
{"material": "amorphous SiO₂/largely crystalline HfO₂ with an oxide layer of 50% Bi and 50% Ca", "family": "dipole layers between amorphous silica and largely crystalline hafnia", "design": {"dopant": "Ca", "codopant": "Bi", "share": 50}, "added_cations_1e14_per_cm2": {"Bi": 3.63, "Ca": 3.63}, "method": "Learned potentials made this structure. NEP89 quenched the two films, and PET-MAD relaxed them, and then, with every mass set to 25 u, melted the middle of the stack at 5000 K, held it at 3200 K for 4.5 ps, cooled it to 1400 K in 9 ps and then to 100 K, and relaxed it. r²SCAN at 500 eV (PAW, Γ point, dipole correction) then relaxed it for up to 12 steps, towards 0.12 eV/Å. Atoms tagged 0 stayed where the potentials put them, and those tagged 2 moved as one body. The undoped stacks' and crystalline oxides' values were calculated beforehand in the DFT code, with the same PAW files. A threshold shift is the vacuum step of a blank, which is the same stack with a layer of HfO₂, less this stack's.", "check_against_measurements": "This method missed its check: for six elements, differences between mean shifts were 0.32 V off, where 0.25 was allowed and predicting no change gives 0.44. That supports a large change's direction, and not its size. The other quantities are unchecked. No measured shift was compared for Bi. No measured shift was compared for Ca.", "limits": "There is no silicon channel, gate metal or fixed charge, and the layer was put at the interface by hand. The potentials have no explicit long-range electrostatics. PET-MAD's energies favour large dipoles more than r²SCAN's do, so it probably exaggerates differences between layers. The slab's free faces can set its gap. The melt's height is fixed by an assumed volume for each oxide, which the added thickness mostly repeats.", "note": "This is one small glass. Its step scatters from glass to glass by 0.6 to 1.2 V, depending on the layer, so only the mean of many is a prediction. A state's shares are as the DFT code divides it among the atoms, and another division would give other shares.", "zero_of_the_shifts": "The blank only adds HfO₂ to HfO₂, which should shift nothing, yet its vacuum step lies 0.26 ± 0.05 V from that of the stack with no layer, for an unknown cause. So the zero of these shifts is unsure by about that much, and those from the blank were mostly more negative than the measured ones.", "threshold_shift_of_all_cells_V": {"mean": -0.897, "standard_error": 0.081, "cells": 127, "mean_from_the_stack_with_no_layer": -0.626}, "r2SCAN": {"vacuum_step_hafnia_less_silica_eV": -1.047, "slab_gap_eV": 3.602, "highest_filled_state_shares": {"Si": 0.0, "O": 0.94, "Hf": 0.04, "Bi": 0.02, "Ca": 0.0}, "lowest_empty_state_shares": {"Si": 0.01, "O": 0.45, "Hf": 0.05, "Bi": 0.44, "Ca": 0.04}, "threshold_shift_V": -0.737, "largest_force_left_eV_per_angstrom": 0.142, "dopants": {"Bi": {"effective_coordination_number": 3.65, "oxygen_bond_angstrom": 2.199, "share_of_its_oxygens_on_Si": 0.27, "share_of_its_oxygens_on_Hf": 0.67}, "Ca": {"effective_coordination_number": 4.82, "oxygen_bond_angstrom": 2.346, "share_of_its_oxygens_on_Si": 0.43, "share_of_its_oxygens_on_Hf": 0.57}}, "Si_O_Si_bridges": 43, "oxygens_on_one_Si": 10, "O_O_bonds": 0}, "structure_from_the_learned_potentials": {"cell_angstrom": [10.5, 10.5, 29.0], "elements": "Si Si Si O O Si O Si O O O O O Si O Si O Si O O O Si O O Si O O O O O Si Si Si O Si Si O Si O O O O Si O Si O O O O O Si Si O O O Si Si O O O Si O O Si O O O O O O O O O O Hf O Hf Hf Hf O O Hf O O O O O O Hf Hf O Hf Hf O O Hf Hf O O Hf Hf Hf O O O Hf O Hf O Hf Hf O O O O O Hf O O Hf O O O O O O O O O O Hf O O O O O Hf O O Hf O O O Hf Bi O O Ca O O O O Ca O O Bi Bi Ca Bi O O Ca", "tags": "011111111000010101011101111100100011001111100111110000000001000010010111211122221121122112212122121221212111221211121122111121211211222121222221111111111111111111", "positions_angstrom": [[6.223, 4.49, 6.51], [7.53, 3.276, 9.12], [9.639, 3.808, 16.322], [2.921, 0.75, 12.878], [6.632, 7.146, 12.942], [2.354, 4.259, 10.685], [1.11, 4.514, 9.633], [9.719, 9.271, 12.717], [2.244, 2.745, 11.305], [4.187, 0.811, 5.859], [7.568, 8.087, 5.961], [6.368, 3.982, 8.038], [7.666, 4.291, 5.762], [2.439, 7.049, 12.33], [9.73, 7.758, 7.442], [5.45, 8.082, 12.334], [4.166, 2.169, 8.054], [6.906, 0.151, 12.398], [9.373, 4.705, 7.696], [6.553, 1.472, 13.24], [8.366, 10.161, 12.888], [2.882, 1.191, 11.34], [4.89, 8.663, 6.314], [1.84, 0.225, 10.558], [8.131, 6.771, 12.277], [5.876, 5.794, 10.012], [7.929, 7.23, 10.679], [7.105, 0.268, 10.772], [3.679, 10.112, 8.153], [10.27, 10.38, 7.17], [7.521, 0.273, 9.194], [9.988, 9.17, 8.184], [6.169, 7.696, 6.77], [6.127, 0.39, 8.335], [6.498, 7.266, 9.887], [5.302, 4.466, 10.737], [9.416, 6.224, 5.413], [9.2, 7.764, 5.907], [8.466, 4.983, 16.299], [3.841, 4.288, 10.031], [2.096, 8.035, 11.057], [8.492, 5.274, 12.545], [1.217, 9.25, 10.422], [8.571, 9.499, 8.861], [10.389, 3.931, 8.709], [5.511, 8.242, 10.73], [8.045, 1.756, 8.76], [9.05, 3.708, 9.72], [2.35, 5.456, 11.838], [9.23, 7.743, 13.003], [9.216, 4.729, 6.066], [3.746, 9.859, 6.533], [6.428, 7.874, 8.394], [5.076, 3.48, 5.904], [2.205, 9.547, 5.992], [0.645, 10.102, 5.837], [0.906, 2.618, 6.167], [0.977, 9.071, 8.804], [0.717, 1.18, 5.365], [6.527, 3.339, 10.429], [3.995, 2.358, 6.433], [5.842, 6.102, 6.472], [2.51, 2.918, 6.041], [4.596, 0.791, 8.816], [4.254, 1.05, 10.4], [0.59, 2.769, 7.787], [10.373, 3.712, 5.49], [10.27, 9.295, 11.172], [10.183, 8.895, 5.141], [1.714, 7.373, 13.687], [4.03, 7.438, 12.766], [5.245, 4.417, 12.339], [9.754, 4.644, 22.036], [6.392, 6.21, 18.126], [1.03, 9.992, 18.564], [2.724, 6.022, 18.264], [1.005, 0.509, 22.329], [6.254, 8.417, 23.426], [2.75, 3.17, 23.429], [6.254, 9.891, 22.037], [4.512, 8.608, 19.999], [6.264, 7.507, 19.753], [6.254, 1.918, 21.844], [1.009, 6.035, 20.169], [4.479, 0.778, 20.142], [4.502, 1.874, 23.801], [1.004, 1.879, 23.802], [4.676, 5.427, 16.321], [6.278, 2.167, 19.689], [9.754, 3.172, 23.429], [2.755, 9.894, 22.043], [9.79, 7.447, 19.753], [6.251, 3.169, 23.428], [10.184, 8.541, 17.894], [1.004, 7.127, 23.802], [9.757, 8.422, 23.43], [3.034, 1.97, 16.304], [2.754, 1.921, 21.843], [2.752, 8.842, 18.149], [4.504, 0.507, 22.328], [4.502, 5.755, 22.322], [7.953, 4.759, 18.531], [6.257, 7.167, 21.839], [5.891, 8.711, 17.908], [8.0, 1.874, 23.8], [9.674, 2.014, 19.681], [4.256, 0.096, 16.174], [2.774, 2.218, 19.756], [8.005, 7.124, 23.795], [1.003, 5.76, 22.326], [4.434, 10.047, 18.452], [1.0, 4.321, 23.855], [9.788, 6.01, 18.274], [1.036, 0.775, 20.215], [2.877, 3.458, 17.838], [4.502, 4.315, 23.85], [1.132, 4.811, 18.4], [0.988, 3.278, 19.698], [9.76, 1.923, 21.845], [2.755, 8.419, 23.428], [4.465, 3.314, 19.856], [4.85, 2.652, 15.555], [9.932, 0.69, 18.204], [7.98, 6.002, 20.184], [8.002, 4.316, 23.851], [8.038, 8.483, 19.754], [9.756, 9.894, 22.042], [6.089, 0.913, 18.053], [1.567, 0.728, 15.657], [6.253, 4.641, 22.036], [2.78, 7.445, 19.736], [7.976, 0.828, 20.145], [4.505, 7.122, 23.795], [2.753, 7.171, 21.842], [9.764, 7.173, 21.843], [2.697, 0.902, 18.189], [8.003, 5.756, 22.324], [1.012, 8.598, 20.057], [2.751, 4.643, 22.04], [8.004, 0.505, 22.329], [4.506, 9.564, 23.853], [8.002, 9.566, 23.854], [1.006, 9.569, 23.859], [4.551, 4.817, 18.289], [9.78, 7.012, 16.217], [8.031, 3.319, 19.966], [4.569, 6.044, 20.059], [8.068, 9.893, 18.069], [7.973, 7.964, 16.327], [2.318, 3.091, 14.815], [5.722, 9.593, 12.884], [9.434, 3.319, 17.914], [2.432, 9.489, 14.305], [0.286, 9.897, 13.725], [6.281, 3.648, 18.168], [6.088, 1.05, 15.644], [5.935, 7.274, 16.246], [3.972, 4.502, 14.28], [0.748, 1.786, 14.012], [0.574, 4.578, 16.448], [9.518, 2.686, 15.192], [7.353, 3.504, 12.714]]}, "structure_after_r2SCAN": {"cell_angstrom": [10.5, 10.5, 29.0], "elements": "Si Si Si O O Si O Si O O O O O Si O Si O Si O O O Si O O Si O O O O O Si Si Si O Si Si O Si O O O O Si O Si O O O O O Si Si O O O Si Si O O O Si O O Si O O O O O O O O O O Hf O Hf Hf Hf O O Hf O O O O O O Hf Hf O Hf Hf O O Hf Hf O O Hf Hf Hf O O O Hf O Hf O Hf Hf O O O O O Hf O O Hf O O O O O O O O O O Hf O O O O O Hf O O Hf O O O Hf Bi O O Ca O O O O Ca O O Bi Bi Ca Bi O O Ca", "tags": "011111111000010101011101111100100011001111100111110000000001000010010111211122221121122112212122121221212111221211121122111121211211222121222221111111111111111111", "positions_angstrom": [[6.223, 4.49, 6.51], [7.539, 3.28, 9.127], [9.642, 4.051, 15.647], [2.878, 0.659, 12.803], [6.637, 7.243, 12.83], [2.427, 4.27, 10.599], [1.136, 4.515, 9.61], [9.722, 9.19, 12.686], [2.32, 2.784, 11.301], [4.187, 0.811, 5.859], [7.568, 8.087, 5.961], [6.368, 3.982, 8.038], [7.666, 4.291, 5.762], [2.523, 7.119, 12.228], [9.73, 7.758, 7.442], [5.494, 8.254, 12.247], [4.166, 2.169, 8.054], [7.058, 0.283, 12.265], [9.373, 4.705, 7.696], [6.748, 1.669, 12.984], [8.45, 10.182, 12.848], [2.907, 1.213, 11.299], [4.89, 8.663, 6.314], [1.846, 0.328, 10.443], [8.083, 6.724, 12.128], [5.868, 5.821, 10.046], [7.947, 7.251, 10.575], [7.216, 0.287, 10.679], [3.679, 10.112, 8.153], [10.27, 10.38, 7.17], [7.559, 0.308, 9.106], [9.988, 9.17, 8.184], [6.169, 7.696, 6.77], [6.127, 0.39, 8.335], [6.483, 7.274, 9.859], [5.345, 4.44, 10.72], [9.416, 6.224, 5.413], [9.2, 7.764, 5.907], [8.303, 4.994, 15.594], [3.899, 4.263, 9.944], [2.151, 8.131, 11.01], [8.33, 5.213, 12.39], [1.261, 9.336, 10.384], [8.571, 9.499, 8.861], [10.389, 3.931, 8.709], [5.538, 8.336, 10.652], [8.063, 1.786, 8.654], [9.073, 3.69, 9.714], [2.469, 5.532, 11.708], [9.24, 7.644, 12.835], [9.216, 4.729, 6.066], [3.746, 9.859, 6.533], [6.428, 7.874, 8.394], [5.076, 3.48, 5.904], [2.205, 9.547, 5.992], [0.645, 10.102, 5.837], [0.906, 2.618, 6.167], [0.977, 9.071, 8.804], [0.717, 1.18, 5.365], [6.511, 3.311, 10.392], [3.995, 2.358, 6.433], [5.842, 6.102, 6.472], [2.51, 2.918, 6.041], [4.596, 0.791, 8.816], [4.294, 1.039, 10.407], [0.59, 2.769, 7.787], [10.373, 3.712, 5.49], [10.359, 9.386, 11.208], [10.183, 8.895, 5.141], [1.821, 7.243, 13.631], [4.063, 7.657, 12.706], [5.168, 4.478, 12.309], [9.758, 4.875, 21.318], [6.394, 6.418, 17.427], [1.034, 10.307, 17.742], [2.703, 6.222, 17.538], [1.009, 0.74, 21.611], [6.258, 8.649, 22.708], [2.754, 3.402, 22.71], [6.258, 10.122, 21.319], [4.484, 8.803, 19.329], [6.287, 7.717, 19.05], [6.257, 2.15, 21.126], [1.0, 6.272, 19.439], [4.513, 1.01, 19.494], [4.506, 2.106, 23.083], [1.007, 2.11, 23.084], [4.724, 5.593, 15.637], [6.288, 2.4, 19.009], [9.757, 3.404, 22.711], [2.759, 10.125, 21.325], [9.816, 7.693, 19.026], [6.254, 3.401, 22.71], [10.197, 8.825, 17.127], [1.007, 7.358, 23.084], [9.76, 8.653, 22.712], [3.056, 2.068, 15.743], [2.758, 2.153, 21.125], [2.765, 9.042, 17.381], [4.507, 0.739, 21.61], [4.505, 5.987, 21.604], [7.959, 4.989, 17.814], [6.26, 7.399, 21.121], [5.942, 8.94, 17.272], [8.003, 2.106, 23.082], [9.691, 2.253, 18.989], [4.205, 0.16, 15.604], [2.775, 2.481, 19.099], [8.008, 7.356, 23.077], [1.006, 5.992, 21.608], [4.443, 10.221, 17.854], [1.003, 4.553, 23.137], [9.769, 6.269, 17.541], [1.024, 1.014, 19.474], [2.864, 3.657, 17.117], [4.506, 4.547, 23.132], [1.073, 5.033, 17.682], [1.012, 3.542, 19.033], [9.763, 2.155, 21.127], [2.758, 8.651, 22.71], [4.464, 3.553, 19.165], [4.842, 2.727, 14.97], [9.891, 0.962, 17.488], [7.961, 6.226, 19.469], [8.006, 4.548, 23.133], [8.064, 8.702, 19.052], [9.76, 10.125, 21.324], [6.056, 1.115, 17.427], [1.471, 0.714, 15.495], [6.256, 4.872, 21.318], [2.744, 7.663, 18.996], [7.983, 1.061, 19.441], [4.509, 7.354, 23.077], [2.756, 7.402, 21.124], [9.768, 7.404, 21.124], [2.793, 1.114, 17.612], [8.006, 5.987, 21.606], [1.018, 8.848, 19.266], [2.754, 4.875, 21.322], [8.007, 0.737, 21.611], [4.509, 9.796, 23.135], [8.006, 9.797, 23.136], [1.01, 9.801, 23.14], [4.548, 5.029, 17.603], [9.92, 7.423, 15.451], [8.059, 3.549, 19.236], [4.576, 6.264, 19.338], [8.081, 10.11, 17.384], [7.993, 8.16, 15.632], [2.077, 3.03, 14.339], [5.841, 9.752, 12.799], [9.601, 3.625, 17.267], [2.515, 9.401, 14.342], [0.212, 9.517, 13.896], [6.282, 3.86, 17.489], [6.06, 1.073, 15.145], [5.976, 7.488, 15.572], [3.568, 4.733, 13.892], [0.601, 1.612, 13.735], [0.528, 4.902, 15.668], [9.478, 2.824, 14.629], [7.098, 3.88, 13.478]]}, "run_times": ["melt and quench of 2 cells with the learned potential PET-MAD, 64 runs (162 atoms): 3,067 to 6,773 s each on 4 vCPUs (AMD EPYC, Intel Xeon).", "r²SCAN relaxation, 128 runs (162 atoms): 112 to 903 s each on 16 vCPUs (AMD EPYC, Intel Xeon).", "HSE06 single point, 4 runs (162 atoms): 463 to 796 s each on 16 vCPUs (AMD EPYC)."]}